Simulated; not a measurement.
{"series": "Wet etching by water, with 3 further water molecules: Si–NHSiH₃, with NH₂ or SiH₃ on the centre", "what_changes": "the number of SiH₃ groups on the centre", "about": "These values are gathered from the members' own records, and the series may have further members that aren't given here. A pair of members is compared in the methods that have both. The methods disagree on it if two put it in opposite orders, each by more than any stated margin, and it's otherwise too close to tell if one is within that margin. Signs are counted likewise. A percentage is null where the mean size is within the margin. Agreement between methods doesn't show that they're right.", "quantities": [{"quantity": "the free-energy barrier at 25 °C, in kJ/mol, as the largest rise from the separate reactants, their complex or an intermediate", "methods_and_checks": ["Each cluster is a free molecule, whose name gives the bond that breaks after a dash, or as atoms 1 and 2 of its SMILES, and one step's rate isn't a film's etch rate. The functionals' values are def2-TZVPD single points by PySCF 2.15.1, in SMD water unless another continuum is named, on B3LYP-D4's structures, which a learned potential proposed, and with B3LYP-D4's vibrations. Any CCSD(T) is Psi4 1.11's DLPNO, with MP2's correction to the basis limit and ωB97M-V's solvation. The separate reactants are the cluster alone, and the etchant with its waters, each at 1 mol/L but for water, which is pure. Every method's barrier is along the path whose top is the lowest found by ωB97M-V, though it may start from a minimum beside that path, and every method's highest free energy is on that same path, which needn't be the lowest by the other methods. These calculations missed their check against measurements. ωB97M-V's barriers are 13 kJ/mol (17%) off on average for molecules in water, and order 49 of 53 clearly different pairs rightly, but its differences are about as far off as the measured ones are large. Against films' etch rates it's 27 kJ/mol (30%) off for Si, Ge and their compounds, and 44 (54%) too low for metals' oxides. It orders only 24 of 35 clear pairs of films rightly, and wrongly makes nitride faster than silica in dilute HF, and Ge slower than Si in H₂O₂."], "members": [{"member": "Si(NH₂)₃–NHSiH₃", "note": "Associative.", "ωB97M-V": 77.1, "PBE0-D3(BJ)": 71.1, "r²SCAN-D4": 64.7, "LC-ωPBE-D3(BJ)": 73.9, "CCSD(T)": 85.9, "ωB97M-V in C-PCM": 80.5}, {"member": "Si(SiH₃)(NH₂)₂–NHSiH₃", "note": "Associative.", "ωB97M-V": 73.4, "PBE0-D3(BJ)": 67.4, "r²SCAN-D4": 62.1, "LC-ωPBE-D3(BJ)": 69.5, "ωB97M-V in C-PCM": 76.8}, {"member": "Si(SiH₃)₂(NH₂)–NHSiH₃", "note": "Associative.", "ωB97M-V": 77.8, "PBE0-D3(BJ)": 70.7, "r²SCAN-D4": 64.0, "LC-ωPBE-D3(BJ)": 72.5, "ωB97M-V in C-PCM": 84.6}, {"member": "Si(SiH₃)₃–NHSiH₃", "note": "Associative.", "ωB97M-V": 102.3, "PBE0-D3(BJ)": 95.0, "r²SCAN-D4": 90.9, "LC-ωPBE-D3(BJ)": 105.8, "ωB97M-V in C-PCM": 112.0}], "agreement": {"margin": 4.0, "all methods": {"on_each_member's_sign": {"agree": 4, "disagree": 0}, "on_each_pair's_order": {"agree": 3, "disagree": 0, "too_close_to_tell": 3}}, "PBE0-D3(BJ) against ωB97M-V": {"on_each_member's_sign": {"agree": 4, "disagree": 0}, "on_each_pair's_order": {"agree": 3, "disagree": 0, "too_close_to_tell": 3}, "mean_difference": -6.6, "mean_absolute_difference_as_percent_of_the_mean_size": 8.0, "mean_absolute_difference_in_changes_between_members_as_percent_of_their_mean_size": 5.7}, "r²SCAN-D4 against ωB97M-V": {"on_each_member's_sign": {"agree": 4, "disagree": 0}, "on_each_pair's_order": {"agree": 3, "disagree": 0, "too_close_to_tell": 3}, "mean_difference": -12.2, "mean_absolute_difference_as_percent_of_the_mean_size": 14.8, "mean_absolute_difference_in_changes_between_members_as_percent_of_their_mean_size": 9.7}, "LC-ωPBE-D3(BJ) against ωB97M-V": {"on_each_member's_sign": {"agree": 4, "disagree": 0}, "on_each_pair's_order": {"agree": 3, "disagree": 0, "too_close_to_tell": 3}, "mean_difference": -2.22, "mean_absolute_difference_as_percent_of_the_mean_size": 4.8, "mean_absolute_difference_in_changes_between_members_as_percent_of_their_mean_size": 31.0}, "ωB97M-V in C-PCM against ωB97M-V": {"on_each_member's_sign": {"agree": 4, "disagree": 0}, "on_each_pair's_order": {"agree": 4, "disagree": 0, "too_close_to_tell": 2}, "mean_difference": 5.82, "mean_absolute_difference_as_percent_of_the_mean_size": 7.0, "mean_absolute_difference_in_changes_between_members_as_percent_of_their_mean_size": 25.5}}}, {"quantity": "the path's highest free energy above the separate reactants at 25 °C, in kJ/mol", "methods_and_checks": ["Each cluster is a free molecule, whose name gives the bond that breaks after a dash, or as atoms 1 and 2 of its SMILES, and one step's rate isn't a film's etch rate. The functionals' values are def2-TZVPD single points by PySCF 2.15.1, in SMD water unless another continuum is named, on B3LYP-D4's structures, which a learned potential proposed, and with B3LYP-D4's vibrations. Any CCSD(T) is Psi4 1.11's DLPNO, with MP2's correction to the basis limit and ωB97M-V's solvation. The separate reactants are the cluster alone, and the etchant with its waters, each at 1 mol/L but for water, which is pure. Every method's barrier is along the path whose top is the lowest found by ωB97M-V, though it may start from a minimum beside that path, and every method's highest free energy is on that same path, which needn't be the lowest by the other methods. These calculations missed their check against measurements. ωB97M-V's barriers are 13 kJ/mol (17%) off on average for molecules in water, and order 49 of 53 clearly different pairs rightly, but its differences are about as far off as the measured ones are large. Against films' etch rates it's 27 kJ/mol (30%) off for Si, Ge and their compounds, and 44 (54%) too low for metals' oxides. It orders only 24 of 35 clear pairs of films rightly, and wrongly makes nitride faster than silica in dilute HF, and Ge slower than Si in H₂O₂."], "members": [{"member": "Si(NH₂)₃–NHSiH₃", "ωB97M-V": 77.1, "PBE0-D3(BJ)": 71.1, "r²SCAN-D4": 64.7, "LC-ωPBE-D3(BJ)": 73.9, "CCSD(T)": 85.9, "ωB97M-V in C-PCM": 80.5}, {"member": "Si(SiH₃)(NH₂)₂–NHSiH₃", "ωB97M-V": 73.4, "PBE0-D3(BJ)": 67.4, "r²SCAN-D4": 62.1, "LC-ωPBE-D3(BJ)": 69.5, "ωB97M-V in C-PCM": 76.8}, {"member": "Si(SiH₃)₂(NH₂)–NHSiH₃", "ωB97M-V": 77.8, "PBE0-D3(BJ)": 70.7, "r²SCAN-D4": 64.0, "LC-ωPBE-D3(BJ)": 72.5, "ωB97M-V in C-PCM": 84.6}, {"member": "Si(SiH₃)₃–NHSiH₃", "ωB97M-V": 102.3, "PBE0-D3(BJ)": 95.0, "r²SCAN-D4": 90.9, "LC-ωPBE-D3(BJ)": 105.8, "ωB97M-V in C-PCM": 112.0}], "agreement": {"margin": 4.0, "all methods": {"on_each_member's_sign": {"agree": 4, "disagree": 0}, "on_each_pair's_order": {"agree": 3, "disagree": 0, "too_close_to_tell": 3}}, "PBE0-D3(BJ) against ωB97M-V": {"on_each_member's_sign": {"agree": 4, "disagree": 0}, "on_each_pair's_order": {"agree": 3, "disagree": 0, "too_close_to_tell": 3}, "mean_difference": -6.6, "mean_absolute_difference_as_percent_of_the_mean_size": 8.0, "mean_absolute_difference_in_changes_between_members_as_percent_of_their_mean_size": 5.7}, "r²SCAN-D4 against ωB97M-V": {"on_each_member's_sign": {"agree": 4, "disagree": 0}, "on_each_pair's_order": {"agree": 3, "disagree": 0, "too_close_to_tell": 3}, "mean_difference": -12.2, "mean_absolute_difference_as_percent_of_the_mean_size": 14.8, "mean_absolute_difference_in_changes_between_members_as_percent_of_their_mean_size": 9.7}, "LC-ωPBE-D3(BJ) against ωB97M-V": {"on_each_member's_sign": {"agree": 4, "disagree": 0}, "on_each_pair's_order": {"agree": 3, "disagree": 0, "too_close_to_tell": 3}, "mean_difference": -2.22, "mean_absolute_difference_as_percent_of_the_mean_size": 4.8, "mean_absolute_difference_in_changes_between_members_as_percent_of_their_mean_size": 31.0}, "ωB97M-V in C-PCM against ωB97M-V": {"on_each_member's_sign": {"agree": 4, "disagree": 0}, "on_each_pair's_order": {"agree": 4, "disagree": 0, "too_close_to_tell": 2}, "mean_difference": 5.82, "mean_absolute_difference_as_percent_of_the_mean_size": 7.0, "mean_absolute_difference_in_changes_between_members_as_percent_of_their_mean_size": 25.5}}}, {"quantity": "the free energy of the whole reaction with the neutral reagent, between separate molecules with no explicit water at 25 °C, in kJ/mol", "methods_and_checks": ["Each cluster is a free molecule, whose name gives the bond that breaks after a dash, or as atoms 1 and 2 of its SMILES, and one step's rate isn't a film's etch rate. The functionals' values are def2-TZVPD single points by PySCF 2.15.1, in SMD water unless another continuum is named, on B3LYP-D4's structures, which a learned potential proposed, and with B3LYP-D4's vibrations. Any CCSD(T) is Psi4 1.11's DLPNO, with MP2's correction to the basis limit and ωB97M-V's solvation. The separate reactants are the cluster alone, and the etchant with its waters, each at 1 mol/L but for water, which is pure.", "Against eight measured equilibria, ωB97M-V's net reactions are 28 kJ/mol (109%) too favourable for the four in which HF replaces a borate's OH, and 6 (47%) off on average for the rest."], "members": [{"member": "Si(NH₂)₃–NHSiH₃", "ωB97M-V": -40.0, "PBE0-D3(BJ)": -36.6, "r²SCAN-D4": -42.0, "LC-ωPBE-D3(BJ)": -35.9, "CCSD(T)": -38.2, "ωB97M-V in C-PCM": -43.5}, {"member": "Si(SiH₃)(NH₂)₂–NHSiH₃", "ωB97M-V": -39.8, "PBE0-D3(BJ)": -36.5, "r²SCAN-D4": -43.4, "LC-ωPBE-D3(BJ)": -34.8, "CCSD(T)": -37.1, "ωB97M-V in C-PCM": -43.3}, {"member": "Si(SiH₃)₂(NH₂)–NHSiH₃", "ωB97M-V": -35.7, "PBE0-D3(BJ)": -31.1, "r²SCAN-D4": -38.2, "LC-ωPBE-D3(BJ)": -29.9, "CCSD(T)": -33.0, "ωB97M-V in C-PCM": -40.4}, {"member": "Si(SiH₃)₃–NHSiH₃", "ωB97M-V": -26.6, "PBE0-D3(BJ)": -21.7, "r²SCAN-D4": -29.3, "LC-ωPBE-D3(BJ)": -19.9, "CCSD(T)": -23.5, "ωB97M-V in C-PCM": -31.4}], "agreement": {"margin": 4.0, "all methods": {"on_each_member's_sign": {"agree": 4, "disagree": 0}, "on_each_pair's_order": {"agree": 3, "disagree": 0, "too_close_to_tell": 3}}, "PBE0-D3(BJ) against ωB97M-V": {"on_each_member's_sign": {"agree": 4, "disagree": 0}, "on_each_pair's_order": {"agree": 5, "disagree": 0, "too_close_to_tell": 1}, "mean_difference": 4.05, "mean_absolute_difference_as_percent_of_the_mean_size": 11.4, "mean_absolute_difference_in_changes_between_members_as_percent_of_their_mean_size": 13.5}, "r²SCAN-D4 against ωB97M-V": {"on_each_member's_sign": {"agree": 4, "disagree": 0}, "on_each_pair's_order": {"agree": 4, "disagree": 0, "too_close_to_tell": 2}, "mean_difference": -2.7, "mean_absolute_difference_as_percent_of_the_mean_size": 7.6, "mean_absolute_difference_in_changes_between_members_as_percent_of_their_mean_size": 11.3}, "LC-ωPBE-D3(BJ) against ωB97M-V": {"on_each_member's_sign": {"agree": 4, "disagree": 0}, "on_each_pair's_order": {"agree": 5, "disagree": 0, "too_close_to_tell": 1}, "mean_difference": 5.4, "mean_absolute_difference_as_percent_of_the_mean_size": 15.2, "mean_absolute_difference_in_changes_between_members_as_percent_of_their_mean_size": 19.4}, "CCSD(T) against ωB97M-V": {"on_each_member's_sign": {"agree": 4, "disagree": 0}, "on_each_pair's_order": {"agree": 5, "disagree": 0, "too_close_to_tell": 1}, "mean_difference": 2.57, "mean_absolute_difference_as_percent_of_the_mean_size": 7.2, "mean_absolute_difference_in_changes_between_members_as_percent_of_their_mean_size": 8.8}, "ωB97M-V in C-PCM against ωB97M-V": {"on_each_member's_sign": {"agree": 4, "disagree": 0}, "on_each_pair's_order": {"agree": 3, "disagree": 0, "too_close_to_tell": 3}, "mean_difference": -4.12, "mean_absolute_difference_as_percent_of_the_mean_size": 11.6, "mean_absolute_difference_in_changes_between_members_as_percent_of_their_mean_size": 11.5}}}]}